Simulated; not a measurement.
{"formula": "CsB3O5", "space_group": "P2_12_12_1", "property": "formation and cohesive energy", "units": {"formation energy": "eV per atom", "cohesive energy": "eV per atom"}, "notes": ["The measured volume is a single paper's, mostly at room temperature, and other papers' can differ from it by 1 or 2%.", "These energies are for 0 K, without zero-point motion, and without spin–orbit coupling unless their method names it.", "The starting structure is a measured one from the Crystallography Open Database, with 36 atoms in the primitive cell.", "A method without structure_from relaxed the crystal itself. Its time sums all of its runs on this crystal, with any search of magnetic orders. A method with structure_from starts from that ground state, whose runs its time leaves out, and so does one with relaxed_again_from, which then relaxes the crystal by its own method. Runs on elements and free atoms, which many crystals share, are mostly left out too. Machines differ, so like runs' times can differ severalfold. K-points are counted before symmetry."], "calculated": {"the local density approximation": [{"method": "LDA", "program": "our DFT code", "notes": ["Its PAW files were made for PBE, and in tests two programs' LDA formation energies typically differed by 0.01 eV per atom, and by 0.02 in oxides."], "values": {"formation energy": -2.709}, "volume_above_measured_percent": -5.6, "vCPU_hours": 0.32, "longest_run": "Our DFT code, LDA single point (36 atoms, 24 k-points, spin-polarised): 31 s on 4 vCPUs (AMD EPYC)"}], "GGAs": [{"method": "BLYP", "program": "our DFT code", "values": {"formation energy": -2.524}, "volume_above_measured_percent": 12.1, "vCPU_hours": 0.42, "longest_run": "Our DFT code, BLYP relaxation (36 atoms, 24 k-points, 10 steps): 44 s on 16 vCPUs (AMD EPYC)"}, {"method": "PBE", "program": "VASP 6.6.1", "values": {"formation energy": -2.418}, "volume_above_measured_percent": 7.4}, {"method": "PBE", "program": "our DFT code", "values": {"formation energy": -2.418}, "volume_above_measured_percent": 7.3, "vCPU_hours": 0.28, "longest_run": "Our DFT code, PBE single point (36 atoms, 24 k-points, spin-polarised): 34 s on 4 vCPUs (AMD EPYC)"}, {"method": "PBEsol", "program": "our DFT code", "values": {"formation energy": -2.479}, "volume_above_measured_percent": 1.0, "vCPU_hours": 0.37, "longest_run": "Our DFT code, PBEsol single point (36 atoms, 24 k-points, spin-polarised): 35 s on 4 vCPUs (AMD EPYC)"}, {"method": "PBEsol", "program": "VASP 6.6.1", "values": {"formation energy": -2.48}, "volume_above_measured_percent": 1.1}, {"method": "revPBE", "program": "our DFT code", "values": {"formation energy": -2.304}, "volume_above_measured_percent": 14.5, "vCPU_hours": 0.37, "longest_run": "Our DFT code, revPBE single point (36 atoms, 72 k-points): 28 s on 4 vCPUs (AMD EPYC)"}, {"method": "RPBE", "program": "our DFT code", "values": {"formation energy": -2.299}, "volume_above_measured_percent": 15.8, "vCPU_hours": 0.29, "longest_run": "Our DFT code, RPBE single point (36 atoms, 24 k-points, spin-polarised): 35 s on 4 vCPUs (AMD EPYC)"}], "GGAs with dispersion forces": [{"method": "BEEF-vdW", "program": "VASP 6.6.1", "values": {"formation energy": -2.418}, "volume_above_measured_percent": 7.8}, {"method": "optB86b-vdW", "program": "VASP 6.6.1", "values": {"formation energy": -2.539}, "volume_above_measured_percent": -0.7}, {"method": "optB88-vdW", "program": "VASP 6.6.1", "values": {"formation energy": -2.611}, "volume_above_measured_percent": -0.3}, {"method": "PBE+D3", "program": "our DFT code", "values": {"formation energy": -2.446}, "volume_above_measured_percent": 2.6, "vCPU_hours": 0.37, "longest_run": "Our DFT code, PBE+D3 single point (36 atoms, 24 k-points, spin-polarised): 33 s on 4 vCPUs (AMD EPYC)"}, {"method": "rev-vdW-DF2", "program": "VASP 6.6.1", "values": {"formation energy": -2.531}, "volume_above_measured_percent": 0.0}, {"method": "revPBE+D3", "program": "our DFT code", "values": {"formation energy": -2.355}, "volume_above_measured_percent": 3.8, "vCPU_hours": 0.24, "longest_run": "Our DFT code, revPBE+D3 single point (36 atoms, 24 k-points, spin-polarised): 37 s on 4 vCPUs (AMD EPYC)"}, {"method": "rVV10", "program": "VASP 6.6.1", "values": {"formation energy": -2.531}, "volume_above_measured_percent": 0.4}, {"method": "vdW-DF-cx", "program": "VASP 6.6.1", "values": {"formation energy": -2.492}, "volume_above_measured_percent": -0.3}, {"method": "vdW-DF2", "program": "VASP 6.6.1", "values": {"formation energy": -2.621}, "volume_above_measured_percent": 5.9}, {"method": "vdW-DF3-opt2", "program": "VASP 6.6.1", "values": {"formation energy": -2.558}, "volume_above_measured_percent": -1.3}], "meta-GGAs": [{"method": "LAK", "program": "VASP 6.6.1", "values": {"formation energy": -2.568}, "volume_above_measured_percent": 0.5}, {"method": "MS2", "program": "VASP 6.6.1", "values": {"formation energy": -2.47}, "volume_above_measured_percent": 2.0}, {"method": "revTPSS", "program": "VASP 6.6.1", "notes": ["In our tests this functional took one or more elements, which it isn't run on, to energies that seem too low by over 0.1 eV per atom. A compound could do the same."], "values": {"formation energy": -2.411}, "volume_above_measured_percent": 4.8}, {"method": "r²SCAN", "program": "our DFT code", "values": {"formation energy": -2.592, "cohesive energy": 6.31}, "volume_above_measured_percent": 1.4, "vCPU_hours": 0.5, "longest_run": "Our DFT code, r²SCAN relaxation (36 atoms, 24 k-points, 9 steps): 35 s on 16 vCPUs (Intel Xeon)"}, {"method": "r²SCAN", "program": "VASP 6.6.1", "values": {"formation energy": -2.585, "cohesive energy": 6.27}, "volume_above_measured_percent": 1.1}, {"method": "r²SCAN", "program": "ABINIT 10.8.3", "notes": ["With this program's PAW files, the formation energies of some oxides, nitrides and fluorides lay 0.04 to 0.07 eV per atom from another program's in tests."], "values": {"formation energy": -2.581}, "volume_above_measured_percent": 1.5}, {"method": "r²SCAN+D3", "program": "our DFT code", "values": {"formation energy": -2.607}, "volume_above_measured_percent": -1.6, "vCPU_hours": 0.36, "longest_run": "Our DFT code, r²SCAN+D3 single point with band energies (36 atoms, 24 k-points, bands at 57 k-points): 27 s on 16 vCPUs (Intel Xeon)"}, {"method": "r²SCAN+D4", "program": "our DFT code", "values": {"formation energy": -2.605}, "volume_above_measured_percent": -0.6, "vCPU_hours": 0.28, "longest_run": "Our DFT code, r²SCAN+D4 single point (36 atoms, 72 k-points): 16 s on 16 vCPUs (Intel Xeon)"}, {"method": "r²SCAN+rVV10", "program": "our DFT code", "values": {"formation energy": -2.627, "cohesive energy": 6.4}, "volume_above_measured_percent": -3.2, "vCPU_hours": 0.52, "longest_run": "Our DFT code, r²SCAN+rVV10 single point with band energies (36 atoms, 24 k-points, bands at 57 k-points): 46 s on 16 vCPUs (Intel Xeon)"}, {"method": "SCAN", "program": "VASP 6.6.1", "values": {"formation energy": -2.619}, "volume_above_measured_percent": -0.3}], "hybrid functionals": [{"method": "B3LYP", "program": "our DFT code", "values": {"formation energy": -2.637}, "volume_above_measured_percent": 7.7, "vCPU_hours": 0.89, "longest_run": "Our DFT code, B3LYP relaxation (36 atoms, 8 k-points, 8 steps): 52 s on 16 vCPUs (AMD EPYC)"}, {"method": "HSE06", "program": "our DFT code", "values": {"formation energy": -2.516}, "volume_above_measured_percent": 4.1, "vCPU_hours": 1.0, "longest_run": "Our DFT code, HSE06 single point with band energies (36 atoms, 12 k-points, bands at 1 k-point): 55 s on 16 vCPUs (Intel Xeon)"}, {"method": "HSE06", "program": "VASP 6.6.1", "values": {"formation energy": -2.518}, "volume_above_measured_percent": 4.1}, {"method": "HSE06+D3", "program": "our DFT code", "values": {"formation energy": -2.557}, "volume_above_measured_percent": -1.2, "vCPU_hours": 1.2, "longest_run": "Our DFT code, HSE06+D3 relaxation (36 atoms, 8 k-points, 11 steps): 74 s on 16 vCPUs (AMD EPYC)"}, {"method": "HSEsol", "program": "our DFT code", "values": {"formation energy": -2.576}, "volume_above_measured_percent": -0.5, "vCPU_hours": 5.8, "longest_run": "Our DFT code, HSEsol relaxation (36 atoms, 8 k-points, 11 steps): 18 min on 16 vCPUs (Intel Xeon)"}, {"method": "PBE0", "program": "our DFT code", "values": {"formation energy": -2.519}, "volume_above_measured_percent": 4.0, "vCPU_hours": 1.2, "longest_run": "Our DFT code, PBE0 relaxation (36 atoms, 8 k-points, 7 steps): 2.1 min on 16 vCPUs (Intel Xeon)"}, {"method": "r²SCAN0", "program": "our DFT code", "values": {"formation energy": -2.639}, "volume_above_measured_percent": 0.1, "vCPU_hours": 1.2, "longest_run": "Our DFT code, r²SCAN0 relaxation (36 atoms, 8 k-points, 6 steps): 98 s on 16 vCPUs (Intel Xeon)"}, {"method": "r²SCANh", "program": "our DFT code", "values": {"formation energy": -2.612}, "volume_above_measured_percent": 0.9, "vCPU_hours": 0.78, "longest_run": "Our DFT code, r²SCANh relaxation (36 atoms, 8 k-points, 5 steps): 39 s on 16 vCPUs (AMD EPYC)"}]}, "without_a_value": [{"methods": ["AM05 in VASP"], "why": "It ran, and gave no value of this that we count. Its report says: Elemental O couldn't be calculated in AM05, so there is no formation energy."}, {"methods": ["r²SCAN-L in VASP"], "why": "Our set-up doesn't run it."}, {"methods": ["OFR2 in VASP"], "why": "Our set-up doesn't run it."}]}